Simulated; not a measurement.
{"formula": "LaCoIn5", "space_group": "P4/mmm", "property": "shifts of the vibrations at Γ with pressure", "method": {"name": "harmonic modes at Γ, from force constants by displacements in r²SCAN, in cells with 2% less and more volume, with the shape and atoms relaxed, in the same magnetic order", "program": "The DFT code, with our own scripts for the modes and their slopes", "known_error": "In our only test on a metal, Sb, the slope was nearly twice the measured one, while in 14 insulators without moments, half of 62 measured slopes, all under 10 cm⁻¹ per GPa, were met within 0.4."}, "notes": ["A Grüneisen parameter is −d ln ν/d ln V, and a slope is that times the frequency over the bulk modulus, both at zero pressure and 0 K.", "In our tests, two codes' Grüneisen parameters differed by up to 0.15 for lines above 170 cm⁻¹, and mostly by up to 0.4 for those from 90 to 150, and none under 90 was compared. For a line near 90 cm⁻¹ that pressure softens fast, they were −5.9 and −4.4.", "In our tests on 20 non-magnetic metals in r²SCAN, 1.5 times the k-points along each axis changed the highest line's Grüneisen parameter by 3% or less in 18, and by 10 and 14% in the other two.", "The k-points can move a metal's low modes far: in our tests a denser mesh raised one by half in one metal, and made a large imaginary one real in another.", "The remaining notes are on the crystal's structure and ground state.", "r²SCAN puts the magnetic metals Cr, Fe and Co too low in energy beside many of their compounds, so one that has been made can seem unstable, most of all where that element is among its competing phases."], "caution": "Some of these results are doubtful; see the notes after them.", "structure": {"cell": {"a": 4.644, "c": 7.643}, "sites": [["La", "1a", 0, 0, 0], ["Co", "1b", 0, 0, 0.5], ["In", "1c", 0.5, 0.5, 0], ["In", "4i", 0, 0.5, 0.3124]], "relaxed_in": "r²SCAN", "starting_structure": "a calculated one from the Materials Project"}, "values": {"highest_mode_slope_cm-1_per_GPa": 6.2, "highest_mode_gruneisen_parameter": 2.18, "least_gruneisen_parameter_of_modes_from_50_cm-1": 1.4, "modes": [{"frequency_cm-1": 62, "symmetry": "Eg", "allowed_in": "Raman", "gruneisen_parameter": 1.5, "slope_cm-1_per_GPa": 1.4, "kinetic_energy_and_motion": "In 100%"}, {"frequency_cm-1": 72, "symmetry": "A2u", "allowed_in": "infrared", "gruneisen_parameter": 2.6, "slope_cm-1_per_GPa": 2.9, "kinetic_energy_and_motion": "In 90%"}, {"frequency_cm-1": 80, "symmetry": "B2u", "allowed_in": "neither Raman nor infrared", "gruneisen_parameter": 1.9, "slope_cm-1_per_GPa": 2.4, "kinetic_energy_and_motion": "In 100%"}, {"frequency_cm-1": 81, "symmetry": "Eu", "allowed_in": "infrared", "gruneisen_parameter": 1.8, "slope_cm-1_per_GPa": 2.3, "kinetic_energy_and_motion": "In 74%, La 23%"}, {"frequency_cm-1": 103, "symmetry": "Eu", "allowed_in": "infrared", "gruneisen_parameter": 1.5, "slope_cm-1_per_GPa": 2.5, "kinetic_energy_and_motion": "In 86%"}, {"frequency_cm-1": 117, "symmetry": "Eg", "allowed_in": "Raman", "gruneisen_parameter": 2.4, "slope_cm-1_per_GPa": 4.5, "kinetic_energy_and_motion": "In 100%"}, {"frequency_cm-1": 128, "symmetry": "A2u", "allowed_in": "infrared", "gruneisen_parameter": 2.2, "slope_cm-1_per_GPa": 4.3, "kinetic_energy_and_motion": "La 70%, In 18%"}, {"frequency_cm-1": 154, "symmetry": "B1g", "allowed_in": "Raman", "gruneisen_parameter": 1.4, "slope_cm-1_per_GPa": 3.4, "kinetic_energy_and_motion": "In 100%"}, {"frequency_cm-1": 154, "symmetry": "Eu", "allowed_in": "infrared", "gruneisen_parameter": 1.8, "slope_cm-1_per_GPa": 4.3, "kinetic_energy_and_motion": "La 50%, In 34%, Co 16%"}, {"frequency_cm-1": 156, "symmetry": "A2u", "allowed_in": "infrared", "gruneisen_parameter": 2.3, "slope_cm-1_per_GPa": 5.7, "kinetic_energy_and_motion": "Co 79%, In 18%"}, {"frequency_cm-1": 162, "symmetry": "A1g", "allowed_in": "Raman", "gruneisen_parameter": 1.5, "slope_cm-1_per_GPa": 3.7, "kinetic_energy_and_motion": "In 100%"}, {"frequency_cm-1": 181, "symmetry": "Eu", "allowed_in": "infrared", "gruneisen_parameter": 2.18, "slope_cm-1_per_GPa": 6.2, "kinetic_energy_and_motion": "Co 62%, In 32%"}], "bulk_modulus_GPa": 64, "percent_change_of_axes_for_1_percent_of_volume": {"a": 0.35, "c": 0.3}}, "ground_state": {"method": "r²SCAN", "program": "dft", "energy_above_hull_meV_per_atom": 16, "magnetic_order": "antiferromagnetic"}, "notes_on_the_results": {"notes": ["If it's really a metal, free electrons largely hide the infrared lines.", "A separate calculation of its harmonic spectrum, by frozen waves, found no imaginary mode at its own wavevectors.", "The remaining notes are on the crystal's structure and ground state.", "Only some starts reach its moments, and DFT often gives such a metal moments that the real one lacks, so this one's may not be real."]}, "run_times": {"this_property": ["r²SCAN relaxation in a fixed cell, 5 runs (14 atoms, 256 k-points, spin-polarised): from 15 s (1 step) to 26 s (3 steps) on 16 vCPUs (AMD EPYC), summing to 1.7 min.", "r²SCAN finite-difference Γ-point phonons with their ground state, 3 runs (14 atoms, 256 k-points, spin-polarised): 15 to 19 min each on 16 vCPUs (AMD EPYC), summing to 49 min.", "Together these used 13 vCPU-hours."]}}